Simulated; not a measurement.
{"formula": "Tl2MnNp2Se6", "space_group": "C2/m", "property": "orbital make-up of the electronic states", "method": {"name": "r²SCAN+rVV10, with Löwdin's projections of the states", "program": "our DFT code", "known_error": "In our tests on 61 crystals, our DFT code and VASP agreed within 0.05 eV on a centre and 1 point on a share nine times in ten, but another choice of orbitals often changes a share by 10 to 60% of itself, and typically moves a centre by 0.1 eV, or by 0.3 for an early metal's d and 0.7 for a metal's p."}, "notes": ["Our DFT code projects the states on free atoms' orbitals, made orthogonal by Löwdin's method, and our own script averages over energy, so counts and shares are approximate.", "A shell's centre is the mean energy of the middle 80% of its filled states, over all its element's atoms, and its marks are the means around their 10% and 90% points. Its count includes its share of the bonds, so a formally empty shell has one too.", "Energies are from the valence-band top, and states are counted down to −12 eV, or −17 for Tl 6s, Tl 6p, Np 6d and Se 4p. A shell may have gaps between its marks, so its centre is a mean and needn't be a level. Weight in a distant band can pull a mark far out, and the centre too.", "In reality the 5f states of Np are much changed by spin–orbit coupling and by correlation, which are left out, so their figures are only a rough guide.", "The shares of the highest filled and the lowest empty state are means over any states that are degenerate with them. Those within 0.3 eV can differ, since a flatter band nearby can outweigh that state.", "The rest of the states lies in shells that aren't named, such as most elements' outer s, or in no orbital, as between the atoms. Most metals' empty p shells aren't projected on, so their neighbours' counts and shares take in part of that weight.", "The d shell of Np is wide enough to take in part of the neighbours' states, so its weight in the filled states can be too high.", "These states are calculated without spin–orbit coupling, which would split Se 4p and Tl 6p.", "The remaining notes are on the crystal's structure and ground state.", "A partly filled 5f shell has several states in r²SCAN, and a calculation can end in one that is up to 0.1 eV per atom above the lowest, with another gap and another ranking of the magnetic orders.", "The ground state's moments on neptunium are the spins alone, without the orbital moments that spin–orbit coupling brings. The real moments on neptunium, and their order, may be quite different, or they may vanish.", "r²SCAN puts the filled 5f levels of neptunium too high and the empty ones too low, so the real gap may be much wider than r²SCAN's.", "r²SCAN+rVV10 can choose the wrong magnetic order, or give one to a crystal that really has none."], "caution": "The crystal's structure or ground state is in some doubt; see the notes after the results.", "structure": {"cell": {"a": 7.016, "b": 12.117, "c": 8.056, "beta": 106.96}, "sites": [["Tl", "4g", 0, 0.168, 0], ["Mn", "2c", 0, 0, 0.5], ["Np", "4h", 0, 0.3332, 0.5], ["Se", "4i", 0.2555, 0, 0.301], ["Se", "8j", 0.2326, 0.1641, 0.7032]], "relaxed_in": "r²SCAN+rVV10", "starting_structure": "a calculated one from the Alexandria database"}, "values": {"filled_shells": {"Tl 6s": {"electrons_per_atom": 1.9, "centre_eV": -4.47, "lower_mark_eV": -5.8, "upper_mark_eV": -1.1}, "Tl 6p": {"electrons_per_atom": 0.9, "centre_eV": null, "lower_mark_eV": null, "upper_mark_eV": -1.3}, "Mn 3d": {"electrons_per_atom": 5.3, "centre_eV": -2.93, "lower_mark_eV": -3.7, "upper_mark_eV": -1.1}, "Np 6d": {"electrons_per_atom": 2.3, "centre_eV": null, "lower_mark_eV": null, "upper_mark_eV": -1.4}, "Np 5f": {"electrons_per_atom": 3.9, "centre_eV": -1.1, "lower_mark_eV": -2.0, "upper_mark_eV": -0.6}, "Se 4p": {"electrons_per_atom": 4.5, "centre_eV": -2.27, "lower_mark_eV": -4.0, "upper_mark_eV": -0.9}}, "shares_within_0.3_eV_of_the_valence_band_top_percent": {"Se 4p": 52, "Np 5f": 19, "Mn 3d": 16, "Np 6d": 5, "Tl 6p": 3, "Tl 6s": 3, "the rest": 2}, "shares_within_0.3_eV_of_the_conduction_band_bottom_percent": {"Np 5f": 83, "Se 4p": 9, "Np 6d": 4, "Tl 6p": 1, "Mn 3d": 1, "the rest": 2}, "shares_of_the_highest_filled_state_percent": {"Se 4p": 58, "Np 5f": 16, "Mn 3d": 15, "Np 6d": 4, "Tl 6s": 3, "Tl 6p": 2, "the rest": 2}, "shares_of_the_lowest_empty_state_percent": {"Np 5f": 86, "Np 6d": 5, "Se 4p": 4, "Tl 6p": 2, "Mn 3d": 1, "the rest": 3}}, "ground_state": {"method": "r²SCAN+rVV10", "program": "our DFT code", "energy_above_hull_meV_per_atom": 52, "magnetic_order": "antiferromagnetic"}, "notes_on_the_results": {"notes": ["Part of Tl 6p lies far down, among the s bands, which pull its lower mark down to −12.4 eV, and can pull its centre too, which comes out at −4.27 eV, so neither is given as a value.", "Part of Np 6d lies far down, among the s bands, which pull its lower mark down to −12.5 eV, and can pull its centre too, which comes out at −4.00 eV, so neither is given as a value.", "The remaining notes are on the crystal's structure and ground state.", "The ground state's band edges weren't searched for again with spin–orbit coupling, so its gap with that may be too wide."]}, "run_times": {"this_property": ["Our DFT code, r²SCAN+rVV10 single point with density of states (22 atoms, 60 k-points, 320-point k-mesh for the density of states, spin-polarised): 5.2 min on 16 vCPUs (Intel Xeon)."]}}